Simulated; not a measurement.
{"formula": "Ca3Y2Si3O12", "space_group": "Ia-3d", "property": "lattice thermal conductivity", "of": {"temperature_K": 300}, "method": {"name": "the phonons' Boltzmann equation with three-phonon, four-phonon and isotope scattering, and wave-like tunnelling between branches, on forces from r²SCAN", "program": "The DFT code, phono3py 4.13 and FourPhonon 1.3, with our own scripts for the force constants", "known_error": "In our test of r²SCAN near 300 K on 44 crystals that are bonded in three dimensions, it lay typically 13% above single crystals' measured values and 50% above polycrystals', and one in ten was off by a factor of 2."}, "notes": ["The crystal is taken as perfectly ordered, and any mixing of its elements on one kind of site, as in a solid solution, would usually lower the conductivity, and greatly if their masses differ widely.", "The conductivity is a mean over directions, for the perfect lattice as it is at 0 K, whether or not that survives to this temperature.", "The force constants were fitted to the forces in 18 randomly displaced supercells, with Born charges found by perturbation theory with r²SCAN.", "The strongest bonds set the cubic forces' share, which says little of a loosely held atom.", "The carriers' medians are weighted by the heat that each mode carries, and that of the free path needn't be the product of the other two. These medians follow whichever modes still carry the heat, so more scattering can raise them.", "Branches are counted from the lowest at each wavevector.", "The phonons' mesh has 125 wavevectors, and a listed mode's share of the heat is that of all its equivalent wavevectors together. The modes nearest Γ also stand for the longer waves that the mesh misses, so their shares, and those of the lowest frequencies, depend on the mesh.", "Tunnelling between branches is in the conductivity, and is left out of the shares of the heat and of the medians.", "Wavevectors q are in the reciprocal axes of the conventional cell.", "The remaining notes are on the crystal's structure and ground state.", "The gap in r²SCAN is typically 20 to 30% too narrow, by our tests."], "structure": {"cell": {"a": 12.546}, "sites": [["Ca", "24c", 0.125, 0, 0.25], ["Y", "16a", 0, 0, 0], ["Si", "24d", 0.375, 0, 0.25], ["O", "96h", 0.0415, 0.0543, 0.6642]], "relaxed_in": "r²SCAN", "starting_structure": "a calculated one from the Materials Project"}, "values": {"conductivity_W_per_m_K": 2.7, "isotopically_pure_conductivity_W_per_m_K": 2.9, "conductivity_in_100_nm_grains_W_per_m_K": 2.3, "frequency_below_which_heat_is_carried_in_100_nm_grains_cm-1": {"50%": 85, "90%": 246}, "percent_of_heat_by_the_lowest_three_branches_in_100_nm_grains": 48, "lattice_thermal_diffusivity_mm2_per_s": 1.1, "isochoric_heat_capacity_MJ_per_m3_K": 2.39, "heat_carriers": {"median_free_path_nm": 14, "median_speed_km_per_s": 3.4, "median_lifetime_ps": 4.2, "percent_of_heat_capacity_that_carries_half_the_heat": 0.64}, "frequency_below_which_heat_is_carried_cm-1": {"50%": 59, "90%": 215}, "percent_of_heat_by_frequency_cm-1": {"0 to 50": 28, "50 to 100": 38, "100 to 150": 19, "150 to 200": 3, "200 to 250": 4, "250 to 300": 2, "300 to 350": 1, "over 350": 5}, "percent_of_heat_by_branch": {"1": 20, "2": 25, "3": 11, "4": 0, "5": 3, "6": 2, "7 to 240": 39}, "modes_that_carry_the_most_heat": [{"branch": 2, "at": "q = (1/5, 1/5, 0)", "equivalent_wavevectors": 12, "frequency_cm-1": 35, "speed_km_per_s": 4.5, "lifetime_ps": 14, "percent_of_heat": 11.2}, {"branch": 3, "at": "q = (1/5, 1/5, 0)", "equivalent_wavevectors": 12, "frequency_cm-1": 53, "speed_km_per_s": 6.9, "lifetime_ps": 5.2, "percent_of_heat": 9.7}, {"branch": 1, "at": "q = (1/5, 1/5, 0)", "equivalent_wavevectors": 12, "frequency_cm-1": 26, "speed_km_per_s": 3.4, "lifetime_ps": 17, "percent_of_heat": 7.8}, {"branch": 2, "at": "q = (2/5, 1/5, 1/5)", "equivalent_wavevectors": 24, "frequency_cm-1": 53, "speed_km_per_s": 4.0, "lifetime_ps": 7.0, "percent_of_heat": 6.6}, {"branch": 1, "at": "q = (2/5, 1/5, 1/5)", "equivalent_wavevectors": 24, "frequency_cm-1": 49, "speed_km_per_s": 3.7, "lifetime_ps": 7.4, "percent_of_heat": 5.8}, {"branch": 13, "at": "q = (3/5, 1/5, 0)", "equivalent_wavevectors": 24, "frequency_cm-1": 119, "speed_km_per_s": 5.4, "lifetime_ps": 2.5, "percent_of_heat": 3.7}, {"branch": 2, "at": "q = (3/5, 1/5, 0)", "equivalent_wavevectors": 24, "frequency_cm-1": 61, "speed_km_per_s": 3.7, "lifetime_ps": 4.3, "percent_of_heat": 3.0}, {"branch": 1, "at": "q = (3/5, 1/5, 0)", "equivalent_wavevectors": 24, "frequency_cm-1": 55, "speed_km_per_s": 2.9, "lifetime_ps": 4.8, "percent_of_heat": 2.1}], "heat_capacity_weighted_anharmonic_linewidth_percent_of_frequency": 1.8, "cubic_forces_at_classical_thermal_displacements_percent_of_harmonic": 14, "four_phonon_percent_of_heat_carrying_phonons_scattering": 7, "tunnelling_percent_of_conductivity": 32}, "ground_state": {"method": "r²SCAN", "program": "dft", "energy_above_hull_meV_per_atom": 19, "magnetic_order": "none"}, "notes_on_the_results": {"notes": ["The conductivity would be 6% higher without four-phonon scattering, and 1% higher in the relaxation-time approximation.", "Our own correction for the longest sound waves, which phono3py's mesh samples poorly, gives 11% of the conductivity.", "The grains' walls are taken to scatter every phonon. The conductivity in grains includes 0.85 W/(m K) of tunnelling, which was calculated again with the walls' scattering added to the modes' widths.", "Tunnelling isn't calculated again for the mean values without four-phonon scattering and with one isotope of each element, but is held at 0.85 W/(m K).", "By the fitted force constants, the lowest optical mode at Γ is 73 cm⁻¹, with 44% of its kinetic energy on Y, 30% on Ca and 18% on O; and the lowest mode of the waves that double the cell, at N, is 61 cm⁻¹, moving the atoms mostly across the wavevector, with 37% of its kinetic energy on Y, 28% on O, 23% on Ca and 12% on Si. A mode can be low because its atoms are heavy, so these shares needn't show which atom is held most loosely.", "A separate calculation of its harmonic spectrum, by frozen waves, found no imaginary mode at its own wavevectors."]}, "run_times": {"this_property": ["Drawing of randomly displaced supercells: 5 s on 4 vCPUs (AMD EPYC).", "r²SCAN single point, 22 runs: from 16 s (240 atoms, 2 k-points) to 2.5 min (400 atoms, 2 k-points) on 16 vCPUs, summing to 22 min.", "r²SCAN DFPT permittivity and Born charges with their ground state (80 atoms, 3×3×3 k-mesh, further k-points of its own for the field's response): 46 s on 16 vCPUs (Intel Xeon).", "phono3py and FourPhonon, phonon Boltzmann transport with three-phonon scattering and randomly sampled four-phonon processes, after a fit of force constants to given forces (80 atoms, 125 three-phonon q-points): 15 min on 32 vCPUs (AMD EPYC).", "Together these used 14 vCPU-hours."]}}